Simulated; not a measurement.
{"formula": "La3SbN", "space_group": "Cmmm", "property": "plasma frequency and Fermi velocity", "method": {"name": "r²SCAN+rVV10", "program": "The DFT code and BoltzTraP2 26.3.1", "known_error": "In our tests on 28 metals, its plasma frequencies missed the measured ones by 13% in the median and were mostly too high, most of all in the magnets Fe and FeSn, at 1.7 and 2.6 times the measured."}, "notes": ["BoltzTraP2 interpolated the bands from 6076 irreducible k-points. The sums over the Fermi surface are at 300 K, without spin–orbit coupling. The plasma frequency is Drude's, unscreened. All electrons are taken to have one mean free path λ, which isn't calculated. Correlations that make electrons heavier are left out.", "These are the figures of the magnetic order that is given, and can change much with that order."], "caution": "The crystal's structure or ground state is in some doubt; see the notes after the results.", "structure": {"cell": {"a": 6.96, "b": 15.076, "c": 4.972}, "sites": [["La", "4e", 0.25, 0.25, 0], ["La", "4g", 0.252, 0, 0], ["La", "4j", 0, 0.1384, 0.5], ["Sb", "4j", 0, 0.3639, 0.5], ["N", "4i", 0, 0.1126, 0]], "relaxed_in": "r²SCAN+rVV10", "starting_structure": "a calculated one from the Alexandria database"}, "values": {"plasma_frequency_eV": 2.73, "rms_fermi_velocity_1e5_m_per_s": 3.51, "resistivity_times_mean_free_path_1e-16_ohm_m2": 24.6, "lowest_plasma_frequency_eV": 2.02, "highest_plasma_frequency_eV": 3.47, "resistivity_times_mean_free_path_along_best_axis_1e-16_ohm_m2": 15.5, "resistivity_times_mean_free_path_along_worst_axis_1e-16_ohm_m2": 41.1}, "ground_state": {"method": "r²SCAN+rVV10", "program": "dft", "energy_above_hull_meV_per_atom": 45, "magnetic_order": "antiferromagnetic"}, "notes_on_the_results": {"notes": ["The plasma frequency is 3.47 eV along c, 2.49 along a and 2.02 along b, with a root mean square of 2.73. On their own k-mesh, these sums have 0.60 states per eV and atom at the Fermi level.", "The resistivity times λ is 15.5 × 10⁻¹⁶ Ω m² along c, 30.1 along a and 41.1 along b, with a harmonic mean of 24.6.", "The remaining notes are on the crystal's structure and ground state.", "Another structure of this formula, one from OQMD in space group P6_3/mmc, lies 25 meV per atom below the crystal.", "Only some starts reach its moments, and DFT often gives such a metal moments that the real one lacks, so this one's may not be real."]}, "run_times": {"this_property": ["r²SCAN+rVV10 single point with band energies, 26 runs (20 atoms, 192 k-points, spin-polarised): from 2.1 min (bands at 48 k-points) to 6.7 min (bands at 320 k-points) on 16 vCPUs, summing to 1.9 h.", "BoltzTraP2, band interpolation and Boltzmann transport, 5 runs (20 atoms, 24 bands): from 4 s (303 irreducible k-points) to 25 s (2,180 irreducible k-points) on 4 vCPUs, summing to 44 s.", "BoltzTraP2, band interpolation and Boltzmann transport (20 atoms, 24 bands, 6,076 irreducible k-points): 1.8 min on 32 vCPUs (AMD EPYC).", "Together these used 31 vCPU-hours."]}}